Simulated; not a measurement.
{"property": "adsorption energy", "adsorbate": "NO", "adsorbate_name": "nitric oxide", "adsorbate_formula": "NO", "surface": "bare bixbyite In₂O₃(111)", "series": ["Adsorption of light diatomic gases on bare bixbyite In₂O₃(111), changing the molecule", "Adsorption of NO on bare oxides, changing the oxide", "Adsorption of NO on bixbyite In₂O₃(111), changing how the surface is ended"], "definition": "The energy of the slab with one adsorbate, less those of the relaxed clean slab and the free adsorbate, so that a negative one means binding. It has no zero-point, thermal or spin–orbit term.", "method": "Plane-wave PAW DFT, with a dipole correction and Gaussian smearing of 0.01 eV, extrapolated to none. r²SCAN+rVV10 relaxed the slabs at a cutoff of 570 eV with the Γ point. rev-vdW-DF2, RPBE-D3 and HSE06-D3 are self-consistent single points on those structures, at 510 eV. D3 is the dftd3 library's, with zero damping for RPBE and Becke–Johnson damping for HSE06. The free adsorbate is in a box, at Γ. The DFT code's cutoffs are the middle of a smooth edge, and its single points have its search for lower electronic states. Its runs with the adsorbate are spin-polarised, with the total moment held. This state may have a partly filled band, so it and the clean slab also had single points with a Γ-centred 3×3 mesh, with a free moment, which ended at 0.5 μB. Those raise its energy in r²SCAN+rVV10 by 0.30 eV (27% of the first value), and give the values here. A rise from filling a band belongs to this coverage, and would be smaller for a more dilute adsorbate. The structures were relaxed on the first mesh, from which the levels, moments and other properties come too. The lowest few structures were ranked again on the denser mesh, which gives the other relaxed structures' energies.", "slab": "The slab was cut from the bulk crystal, with 3 trilayers, of which the lowest is held. Its back is bare and relaxed. Its cell has 72 O and 48 In, and one adsorbate on one side, which is 0.56 per nm².", "search": "The learned potential PET-MAD with D3 proposed poses from 80 starts and 24 further moves. DFT took a few steps in 10 trials, and went on to relax 3. The search was for the whole molecule, and didn't look for its reactions, whose products may lie much lower. Starts were put in contact, so a barrier may lie between the gas and a structure here.", "known_errors": "Against 25 measured energies of small molecules on bare MgO, TiO₂ and ZnO, r²SCAN+rVV10 passed our check. It missed them by 0.12 eV on average (20% of their mean), always binding too strongly, and changes between like cases by 0.08 eV (23%). The other methods' errors in the energies were 9% in rev-vdW-DF2, 17% in RPBE-D3, 24% in HSE06-D3 and 19% in ωB97M-V. None of those adsorbates was a radical or a reactive fragment, so this case counts as unchecked. In 76 adsorptions of molecules on silicon and, less often, its oxide and nitride, mostly weak ones, the mean differences from our values corrected to CCSD(T) were 8% (0.05 eV) for r²SCAN+rVV10, 10% for rev-vdW-DF2, 12% for ωB97M-V, 15% for RPBE-D3 and 17% for HSE06-D3. In 70 random cases, two searches that were at least as thorough as this one differed by over 0.05 eV in five (by up to 1.2 eV, or about 50%), and in a sixth only one of them found a minimum with the molecule whole. So a lower structure is missed in a few per cent or more. In 25 cases, 1.3 to 2 times the area moved the energy by 0.02 eV on average (1%), and 0.19 at most. In 27 cases on nine crystalline faces, a slab half as thick again moved it by 0.01 eV on average (1%) and 0.08 at most, but on rutile TiO₂(110) the thickness moved it by up to 0.3 eV (12%).", "doubts": ["Some of these results are doubtful; see the notes after them."], "adsorption_energy_eV": {"r²SCAN+rVV10": -0.81, "rev-vdW-DF2": -1.05, "RPBE-D3": -0.68, "HSE06-D3": null}, "why_null": {"HSE06-D3": "It was run only on the first mesh, which is too coarse for this state."}, "agreement": "The 3 functionals agree on the sign. They span 0.37 eV, or 46% of r²SCAN+rVV10's value.", "energy_from_the_free_adsorbate_on_the_first_mesh_which_is_too_coarse_eV": {"r²SCAN+rVV10": -1.11, "rev-vdW-DF2": -1.36, "RPBE-D3": -0.98, "HSE06-D3": -0.96}, "log10_of_the_desorption_rate_per_s": {"about": "Only an estimate, which takes the binding energy for the barrier. Its prefactor of 1e15 per second is assumed, and could be off by two or three powers of ten. Each 0.1 eV of error in the energy is about another, and r²SCAN+rVV10 mostly binds too strongly, so the true rate is probably higher, and may lie outside the range. A reaction may come first.", "150 °C": {"r²SCAN+rVV10": 5, "range_over_the_functionals": [2, 7]}, "300 °C": {"r²SCAN+rVV10": 8, "range_over_the_functionals": [6, 9]}}, "in_r²SCAN+rVV10": {"geometry": {"about": "A bond here is a distance within 0.4 Å of the sum of two covalent radii, or 0.3 Å with H.", "binding": "Its N is bonded to 1 O of the surface; its O is bonded to 1 In of the surface.", "bonds_to_the_surface": {"adsorbate N to surface O (which had bonds to 3 In)": {"ang": [1.29], "bond_index_ICOBI": [1.34]}, "adsorbate O to surface In (which had bonds to 5 O)": {"ang": [2.33], "bond_index_ICOBI": [0.3]}}, "height_of_its_lowest_O_over_the_outermost_O_ang": 1.1, "its_most_changed_bonds_free_and_adsorbed_ang": {"N–O": [[1.146, 1.233]]}, "largest_move_in_the_slab_but_for_H_ang": {"O": 0.34}, "shortest_distance_to_its_periodic_images_ang": 13.25}, "parts_of_the_energy_on_the_first_mesh_eV": {"straining_the_slab": 1.84, "straining_the_adsorbate": 0.32, "joining_the_two_in_those_shapes": -3.27}, "rVV10's_term_within_the_whole_eV": -0.17, "bader_charges_e": {"net_on_the_adsorbate's_atoms": 0.01, "at_its_closest_bonds_before_and_after": {"adsorbate N": [0.45, 0.59], "surface O (which had bonds to 3 In)": [-1.24, -0.75], "adsorbate O": [-0.45, -0.58], "surface In (which had bonds to 5 O)": [1.89, 1.91]}}, "dipole_of_the_free_adsorbate_debye": 0.18, "shift_of_the_vacuum_level_on_adsorption_eV": -0.18, "moments_muB": {"free_adsorbate": 1.0, "clean_slab": 0.0, "slab_with_the_adsorbate": 1.0, "of_which_on_the_adsorbate_by_hirshfeld": 0.0, "largest_on_an_atom_of_the_slab": {"In": 0.02}}, "vibrations": {"about": "Harmonic and unscaled. The slab is fixed but for atoms bonded to the adsorbate (unless 6.5 or more times as heavy as their partner), so some modes are partly the slab's. The zero-point change is with all of it fixed. The adsorbed list has only modes with over 12% of their kinetic energy on the adsorbate. Modes against the surface are rough, and those under 100 cm⁻¹ aren't listed.", "free_per_cm": [1957], "adsorbed_per_cm": [1394, 1104, 854, 343, 226, 171, 134], "change_of_zero_point_energy_on_adsorption_eV": 0.09}, "other_relaxed_structures": [{"binding": "Its N is bonded to 1 O of the surface.", "closest_bonds": ["adsorbate N to surface O (which had bonds to 3 In), 1.46 Å"], "energy_from_the_same_zero_eV": -0.54}], "structure": {"about": "In Å, from the slab's nearest atom, with z along the outward normal.", "cell_ang": [[14.324, 0.0, 0.0], [-7.162, 12.405, 0.0], [0.0, 0.0, 25.0]], "adsorbate": ["N -0.77 -0.07 1.03", "O -1.86 0.49 0.86"], "nearest_atoms_of_the_slab": ["O 0.00 0.00 0.00", "In -1.64 1.30 -1.31", "O -1.79 -0.68 -2.10", "O -1.69 3.34 -0.74", "In -0.05 -1.96 -1.58", "O -3.57 1.76 -1.96", "O -1.60 -3.14 -0.80", "In 1.87 1.12 -1.27", "In -3.33 -2.25 -1.61", "O 0.13 1.91 -2.32"]}}, "orbital_levels_from_the_vacuum_eV": {"about": "A thin slab's edges differ from a thick crystal's, and may be those of either face. An empty level within 1.2 eV of the vacuum is left out.", "r²SCAN+rVV10": {"clean_slab_over_the_whole_zone": {"highest_filled": -6.5, "lowest_empty": -5.09}, "free_adsorbate": {"highest_filled": -4.91, "lowest_empty": -3.91}, "with_the_adsorbate_on_the_mesh": {"highest_filled": -5.11, "lowest_empty": -5.07, "shares_of_those_on_the_adsorbate": [0.01, 0.01]}}, "HSE06": {"clean_slab_over_the_whole_zone": {"highest_filled": -7.18, "lowest_empty": -4.79}, "free_adsorbate": {"highest_filled": -5.95, "lowest_empty": -3.13}, "with_the_adsorbate_on_the_mesh": {"highest_filled": -4.92, "lowest_empty": -4.77, "shares_of_those_on_the_adsorbate": [0.01, 0.01]}}}, "notes_on_the_results": {"doubts": ["In HSE06, the DFT code gave the warning gap_may_close for the slab with the adsorbate.", "Its unpaired spin is spread over the slab in r²SCAN+rVV10. A self-trapped state, which could be lower, above all in a hybrid, wasn't searched for.", "With the adsorbate the slab has little or no gap in r²SCAN+rVV10, so the energy may depend more than usual on the cell, the mesh and the functional."]}, "runs_below": "They are those on the slab with its adsorbate, and any that ran out of memory. The references' had like inputs, and are left out with their warnings. The first steps were stopped after six on purpose, which the DFT code can call a failure.", "run_times": ["search for poses with the learned potential PET-MAD-S 1.6.0 and D3 (122 atoms): 1,300 s on 16 vCPUs (AMD EPYC).", "r²SCAN+rVV10 first steps from several poses in the DFT code, 3 runs (122 atoms): 308 to 745 s each on 8 vCPUs (AMD EPYC).", "r²SCAN+rVV10 relaxation, 3 runs (122 atoms): 75 to 321 s each on 8 vCPUs (AMD EPYC, Intel Xeon).", "run in the DFT code that needed more memory: 121 s on 8 vCPUs (AMD EPYC).", "r²SCAN+rVV10 forces at displaced structures, for vibrations, in the DFT code (122 atoms): 859 s on 16 vCPUs (Intel Xeon).", "r²SCAN+rVV10 single point, 2 runs (122 atoms): 382 to 429 s each on 8 vCPUs (AMD EPYC, Intel Xeon).", "rev-vdW-DF2 and RPBE single points (122 atoms): 200 s on 8 vCPUs (AMD EPYC).", "HSE06 single point (122 atoms): 665 s on 16 vCPUs (AMD EPYC).", "r²SCAN+rVV10 single point, 2 runs (122 atoms): 319 to 540 s each on 32 vCPUs (AMD EPYC, Intel Xeon).", "rev-vdW-DF2 single point (122 atoms): 285 s on 32 vCPUs (Intel Xeon).", "RPBE single point (122 atoms): 215 s on 32 vCPUs (Intel Xeon)."]}